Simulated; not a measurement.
{"formula": "C18H12N2O4", "space_group": "C2/c", "property": "relaxed structure and formation energy", "method": {"name": "r²SCAN+rVV10", "program": "dft", "known_error": "On molecular and organic crystals with hydrogen in our tests, none with a Hubbard U, it put 14 formation energies 0.1 eV per atom below their measured enthalpies, and made volumes 5% too small, on average. Its competing phases and elements may have used any of our builds. Put on one zero, their energies agreed within 0.13 meV per atom in nine of ten, but about one magnetic run in fifty ended in another state."}, "notes": ["A learned potential took the relaxation's first steps, and DFT finished it. No distortion of lower symmetry was looked for, except any that an order of spins or orbitals brings, so the crystal may be unstable against one.", "The hull is built from a list of measured and predicted phases of these elements, in the same method. Most of those were relaxed by a learned potential and then loosely by DFT, which in a few left the potential's cell as it was.", "The formation energy leaves out zero-point energy, which matters with so much hydrogen.", "The cohesive energy is relative to free atoms, and not to free molecules.", "An organic compound can lie far above the hull and still keep, since its bonds change only over high barriers.", "The groups are judged by their atoms' distances, and leave out bonds to metals.", "A label such as C1 counts that element's sites, in the structure's order.", "The formation energy is relative to graphite, H₂ molecules, O₂ molecules and N₂ molecules.", "Our list of phases has no other structure of this formula, so none was compared.", "In a crystal of molecules, the gap in r²SCAN+rVV10 was typically 35 to 45% narrower than by G₀W₀ in our tests."], "values": {"formation_energy_eV_per_atom": -0.017, "energy_above_hull_meV_per_atom": 405, "cohesive_energy_eV_per_atom": 5.23, "band_gap_eV": 2.33, "gap_is_direct": false, "least_direct_gap_eV": 2.37, "density_g_per_cm3": 1.48, "volume_Å3_per_atom": 10.0, "magnetic_order": "none", "covalent_groups_of_non_metals_per_formula_unit": {"C18H12N2O4": 1}, "dimensions_of_bonding": 0, "is_polar": false, "nearest_neighbours_Å": {"C–H": 1.08, "O–N": 1.23, "C–C": 1.39}, "neighbours": {"C1, C3, C4, C6, C8 and C9": "1 H at 1.08 Å and 2 C at 1.39 to 1.40 Å (C–C–C 119 to 122°)", "C2 and C5": "3 C at 1.39 to 1.48 Å", "C7": "2 C at 1.39 and 1.40 Å and 1 N at 1.46 Å", "H1, H2, H3, H4, H5 and H6": "1 C at 1.08 Å", "O1 and O2": "1 N at 1.23 Å", "N": "2 O at 1.23 Å (124° apart) and 1 C at 1.46 Å"}, "lowest_mixture_of_other_formulas": [{"formula": "C", "share_of_atoms": 0.486}, {"formula": "(NH4)2CO3·H2O", "space_group": "Pnma", "share_of_atoms": 0.236, "formation_energy_eV_per_atom": -0.855, "structure_is_from": "OQMD"}, {"formula": "NH3·H2O", "space_group": "Pbca", "share_of_atoms": 0.194, "formation_energy_eV_per_atom": -0.675}, {"formula": "H2O", "space_group": "R-3", "share_of_atoms": 0.083, "formation_energy_eV_per_atom": -1.067, "structure_is_from": "the Materials Project"}], "energy_above_that_mixture_meV_per_atom": 405}, "structure": {"cell": {"a": 12.769, "b": 9.746, "c": 11.744, "beta": 99.69}, "sites": [["C", "8f", 0.0437, 0.2703, 0.2942], ["C", "8f", 0.0453, 0.4815, 0.7933], ["C", "8f", 0.0884, 0.3174, 0.956], ["C", "8f", 0.0879, 0.394, 0.3376], ["C", "8f", 0.0927, 0.3504, 0.8413], ["C", "8f", 0.1213, 0.19, 0.0021], ["C", "8f", 0.1347, 0.2495, 0.7764], ["C", "8f", 0.1604, 0.0917, 0.9347], ["C", "8f", 0.1675, 0.1218, 0.821], ["H", "8f", 0.0558, 0.3921, 0.0088], ["H", "8f", 0.0776, 0.1745, 0.3304], ["H", "8f", 0.1156, 0.1679, 0.0913], ["H", "8f", 0.1561, 0.3939, 0.4064], ["H", "8f", 0.1869, -0.0069, 0.9705], ["H", "8f", 0.2012, 0.0494, 0.7675], ["O", "8f", 0.1491, 0.1775, 0.5924], ["O", "8f", 0.1636, 0.3948, 0.6293], ["N", "8f", 0.1495, 0.2759, 0.6576]], "relaxed_in": "r²SCAN+rVV10", "before_relaxation": {"source": "a measured one from the Crystallography Open Database", "space_group": "C2/c", "cell": {"a": 13.171, "b": 9.779, "c": 11.88, "beta": 100.31}, "sites": [["C", "8f", 0.0429, 0.2739, 0.2936], ["C", "8f", 0.0444, 0.4784, 0.793], ["C", "8f", 0.0861, 0.3142, 0.9549], ["C", "8f", 0.0865, 0.3974, 0.3364], ["C", "8f", 0.0909, 0.3471, 0.8413], ["C", "8f", 0.1206, 0.1883, 0.0021], ["C", "8f", 0.1347, 0.2478, 0.7795], ["C", "8f", 0.1618, 0.0919, 0.9371], ["C", "8f", 0.1692, 0.1219, 0.8247], ["H", "8f", 0.0587, 0.3791, 0.001], ["H", "8f", 0.0719, 0.1898, 0.324], ["H", "8f", 0.1159, 0.1683, 0.0792], ["H", "8f", 0.1454, 0.397, 0.3958], ["H", "8f", 0.1847, 0.006, 0.9693], ["H", "8f", 0.1975, 0.0572, 0.7794], ["O", "8f", 0.1481, 0.1761, 0.5967], ["O", "8f", 0.1636, 0.393, 0.6339], ["N", "8f", 0.1493, 0.2743, 0.6614]]}}, "measured": ["Measured at 100 K: a = 13.171 Å, b = 9.779 Å, c = 11.880 Å and β = 100.31° (Journal of Organic Chemistry, 2007; COD 4022600). The relaxed volume is 4.3% smaller. In the measured cell, the relaxed fractional coordinates put every atom but H within 0.06 Å of its measured place, and every H within 0.18 Å. A measured place of H is often rough, above all where it was found with X-rays, which hardly see H and put it too near the atom that it is bonded to."], "notes_on_the_results": {"notes": ["The strongest bonds, judged by their lengths, form separate C₁₈H₁₂O₄N₂ groups, and the shortest contact between those is H–O at 2.30 Å. Between atoms other than H it is C–O at 3.08 Å.", "No moments survive from a start with parallel spins.", "The band gap is indirect, from the zone-boundary point k = (1, 0, 0) to a point near k = (0.57, 0, −0.43). The least direct gap lies at a point near k = (0.8, 0, 0.2). Here k is in the reciprocal axes of the conventional cell."]}, "run_times": {"relaxation_and_ground_state": ["The learned potential PET-MAD, first guess at the structure, which DFT may not use (72 atoms): 39 s on 4 vCPUs (AMD EPYC).", "r²SCAN+rVV10 single point (72 atoms, 16 k-points, spin-polarised): 28 s on 16 vCPUs (Intel Xeon).", "r²SCAN+rVV10 relaxation, 3 runs (72 atoms): from 15 s (16 k-points, 2 steps) to 48 s (16 k-points, 13 steps) on 16 vCPUs (Intel Xeon), summing to 97 s.", "r²SCAN+rVV10 single point with band energies, 3 runs (72 atoms, 16 k-points): from 16 s (bands at 10 k-points) to 41 s (bands at 59 k-points) on 16 vCPUs (Intel Xeon), summing to 81 s.", "Together these used 58 vCPU-minutes."]}}